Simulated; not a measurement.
{"formula": "NaAuP2", "space_group": "C2/c", "property": "electric field gradients and quadrupole couplings", "method": {"name": "r²SCAN", "program": "dft", "known_error": "These runs use's own PAW data, which differ from the ground state's."}, "notes": ["The gradients are for atoms at rest. Vzz is the tensor's principal value of largest size. A coupling is the size of eQVzz/h, for the isotope's tabulated quadrupole moment Q (Stone, IAEA, INDC(NDS)-0833, 2021).", "Spin–orbit coupling is left out, which can move the gradients at and beside Au. In our tests it moved some heavy elements' by next to nothing, and Bi's in Bi₂Se₃ by over half."], "caution": "The crystal's structure or ground state is in some doubt; see the notes after the results.", "values": {"sites": {"Na": {"Vzz_1e21_V_per_m2": 0.68, "asymmetry": 0.2, "isotope": "23Na", "quadrupole_coupling_size_MHz": 1.7, "highest_NQR_line_MHz": 0.858}, "Au": {"Vzz_1e21_V_per_m2": -71.0, "asymmetry": 0.11, "Vzz_axis": "towards a neighbouring P", "isotope": "197Au", "quadrupole_coupling_size_MHz": 939, "highest_NQR_line_MHz": 470}, "P": {"Vzz_1e21_V_per_m2": -8.65, "asymmetry": 0.7}}}, "structure": {"cell": {"a": 6.222, "b": 10.813, "c": 5.684, "beta": 121.94}, "sites": [["Na", "4e", 0, 0.1832, 0.25], ["Au", "4e", 0, 0.9076, 0.25], ["P", "8f", 0.0525, 0.4055, 0.9681]], "relaxed_in": "r²SCAN", "starting_structure": "a calculated one from the Open Quantum Materials Database"}, "ground_state": {"method": "r²SCAN", "program": "dft", "energy_above_hull_meV_per_atom": 0, "magnetic_order": "none"}, "notes_on_the_results": {"notes": ["By Löwdin's projections in the DFT code, Au's d orbitals hold 9.69 electrons, and dxy + dx²−y² − (dxz + dyz)/2 − dz² is +0.22, with z along the axis of Vzz. These counts move charge from anions to cations, so they compare only between sites with like neighbours, and to about 0.03 electron. A positive imbalance makes Vzz more positive, but uneven p orbitals, which aren't counted, often outweigh it.", "The gradient at Au is less sure than the known error says. Those of linear gold(I) were 11 to 38% too small, and those of square-planar gold(III) up to 1.9 mm/s off, most of all where the measured one is near zero.", "The remaining notes are on the crystal's structure and ground state.", "The crystal's relaxation began in space group Cc with 8 atoms in the primitive cell, and ended within 0.03 Å of the higher symmetry of space group C2/c.", "In r²SCAN, a gap as narrow as this crystal's is often half the real one, or less."]}, "run_times": {"this_property": ["r²SCAN single point with electric field gradients (8 atoms, 252 k-points): 17 s on 4 vCPUs (Intel Xeon).", "r²SCAN single point (8 atoms, 252 k-points): 20 s on 4 vCPUs (Intel Xeon).", "Together these used 2.5 vCPU-minutes."]}}